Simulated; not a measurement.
{"formula": "Rb2ZrS3", "space_group": "Cmcm", "property": "phonon spectrum", "method": {"name": "harmonic phonons by finite displacements in r²SCAN+rVV10", "program": "Our DFT code for the forces and phonopy 4.13 for the interpolation, with our own scripts for the force constants and sums", "known_error": "In our tests of r²SCAN, 11 of 136 crystals with a measured structure had an imaginary mode, and in 7 crystals whose lowest mode was at 20i to 73i cm⁻¹, VASP's lay within 9 cm⁻¹ of it."}, "notes": ["The force constants are from frozen waves at 6 distinct wavevectors, on a superlattice that is at least 13 Å across.", "The LO–TO splitting is from Born charges and ε∞ found by perturbation theory in our DFT code with r²SCAN.", "The optical frequencies at Γ are without the shift of the longitudinal modes.", "The zone's boundary is listed only where a wave doubles the cell.", "The dispersion's lines are in the reciprocal axes of the conventional cell, and run from Γ up to the wave that doubles the primitive cell. A point with * is interpolated, which is least sure for the lowest branches, and can make a real mode imaginary. At ζ = 0 the longitudinal modes have their shift for that direction.", "A negative frequency is an imaginary one.", "Wavevectors q are in the reciprocal axes of the conventional cell.", "The remaining notes are on the crystal's structure and ground state.", "The gap in r²SCAN+rVV10 is typically 20 to 30% too narrow, by our tests."], "caution": "Some of these results are doubtful; see the notes after them.", "values": {"has_imaginary_modes": true, "most_imaginary_frequency_cm-1": -29, "most_imaginary_at": "q = (1, 0, 0)", "highest_frequency_cm-1": 443, "optical_frequencies_at_gamma_cm-1": [20, 45, 55, 62, 64, 69, 77, 77, 77, 78, 88, 90, 94, 94, 105, 111, 129, 129, 140, 152, 162, 191, 196, 231, 252, 254, 317, 323, 332, 340, 363, 404, 425], "highest_longitudinal_frequency_at_gamma_cm-1": 443, "frequencies_at_zone_boundary_cm-1": {"q = (1, 0, 0)": [-29, 30, 33, 38, 45, 53, 55, 62, 65, 69, 79, 84, 87, 88, 93, 96, 100, 102, 103, 128, 131, 143, 153, 159, 188, 198, 231, 253, 254, 317, 321, 338, 358, 363, 403, 434], "q = (0, 0, 1/2)": [22, 22, 46, 46, 61, 61, 62, 62, 70, 70, 77, 77, 87, 87, 94, 94, 113, 113, 118, 118, 144, 144, 150, 150, 184, 184, 286, 286, 299, 299, 326, 326, 355, 355, 413, 413], "q = (1/2, 1/2, 1/2)": [24, 24, 36, 36, 52, 52, 63, 63, 70, 70, 80, 80, 84, 84, 96, 96, 113, 113, 122, 122, 143, 143, 153, 153, 181, 181, 286, 286, 302, 302, 324, 324, 344, 344, 418, 418], "q = (1/2, 1/2, 0)": [26, 34, 38, 42, 44, 53, 54, 63, 66, 70, 75, 81, 82, 87, 91, 94, 97, 104, 104, 126, 132, 140, 154, 166, 189, 196, 231, 253, 254, 317, 322, 333, 348, 365, 427, 430], "q = (1, 0, 1/2)": [42, 42, 48, 48, 49, 49, 59, 59, 71, 71, 73, 73, 80, 80, 85, 85, 118, 118, 126, 126, 142, 142, 153, 153, 187, 187, 287, 287, 306, 306, 323, 323, 340, 340, 416, 416]}, "dispersion_cm-1": {"(ζ, 0, 0)": {"ζ = 0": [0, 0, 0, 20, 45, 55, 62, 64, 69, 77, 77, 78, 78, 88, 90, 94, 105, 111, 121, 129, 129, 140, 152, 162, 191, 196, 231, 252, 254, 317, 323, 332, 363, 369, 404, 425], "ζ = 1/2*": [-20, 23, 26, 44, 45, 52, 54, 62, 66, 69, 79, 80, 86, 86, 87, 96, 103, 106, 114, 128, 131, 142, 153, 160, 189, 197, 231, 253, 254, 317, 322, 335, 363, 363, 403, 430], "ζ = 1": [-29, 30, 33, 38, 45, 53, 55, 62, 65, 69, 79, 84, 87, 88, 93, 96, 100, 102, 103, 128, 131, 143, 153, 159, 188, 198, 231, 253, 254, 317, 321, 338, 358, 363, 403, 434]}, "(0, ζ, 0)": {"ζ = 0": [0, 0, 0, 20, 45, 55, 62, 64, 69, 77, 77, 78, 78, 88, 90, 94, 94, 105, 128, 129, 129, 140, 152, 162, 191, 197, 231, 252, 254, 317, 323, 332, 340, 364, 425, 443], "ζ = 1/2*": [14, 34, 40, 44, 44, 49, 57, 61, 61, 74, 76, 78, 79, 90, 93, 93, 98, 105, 109, 122, 133, 142, 154, 163, 189, 198, 231, 253, 254, 317, 322, 333, 348, 364, 419, 438], "ζ = 1": [-29, 30, 33, 38, 45, 53, 55, 62, 65, 69, 79, 84, 87, 88, 93, 96, 100, 102, 103, 128, 131, 143, 153, 159, 188, 198, 231, 253, 254, 317, 321, 338, 358, 363, 403, 434]}, "(0, 0, ζ)": {"ζ = 0": [0, 0, 0, 36, 45, 55, 62, 64, 69, 77, 77, 77, 78, 88, 90, 94, 94, 105, 111, 129, 129, 140, 154, 162, 191, 196, 252, 254, 317, 323, 332, 340, 340, 363, 404, 425], "ζ = 1/4*": [9, 27, 40, 41, 51, 51, 63, 65, 72, 75, 76, 76, 80, 91, 92, 95, 107, 111, 112, 125, 125, 132, 156, 169, 181, 193, 264, 266, 308, 323, 328, 330, 345, 361, 406, 422], "ζ = 1/2": [22, 22, 46, 46, 61, 61, 62, 62, 70, 70, 77, 77, 87, 87, 94, 94, 113, 113, 118, 118, 144, 144, 150, 150, 184, 184, 286, 286, 299, 299, 326, 326, 355, 355, 413, 413]}}, "density_of_states": {"bin_width_cm-1": 25, "percent_of_modes": [2, 11, 15, 17, 9, 8, 5, 5, 0, 1, 4, 3, 6, 5, 3, 0, 4, 1], "percent_imaginary": 0.2}, "mean_frequency_cm-1": null, "zero_point_energy_meV_per_atom": null, "vibrational_entropy_J_per_K_mol_atoms": null, "isochoric_heat_capacity_J_per_K_mol_atoms": null}, "structure": {"cell": {"a": 12.181, "b": 8.785, "c": 6.828}, "sites": [["Rb", "8g", 0.1573, 0.1635, 0.25], ["Zr", "4c", 0, 0.586, 0.25], ["S", "4c", 0, 0.8534, 0.25], ["S", "8e", 0.3595, 0, 0]], "relaxed_in": "r²SCAN+rVV10", "starting_structure": "a calculated one, made by putting other elements into a structure from the Materials Project or the Crystallography Open Database and relaxing it with the learned potential PET-OMat"}, "ground_state": {"method": "r²SCAN+rVV10", "program": "our DFT code", "energy_above_hull_meV_per_atom": 0, "magnetic_order": "none"}, "notes_on_the_results": {"notes": ["There are imaginary modes at 1 of the 6 wavevectors that were calculated. The lowest calculated mode is 29i cm⁻¹ at the zone-boundary point q = (1, 0, 0). It has 66% of its kinetic energy on S and 25% on Rb, and moves the atoms mostly along c. S moves furthest. So the crystal would distort at 0 K, unless zero-point motion prevents it. Heat can make such a structure stable, which harmonic phonons can't show.", "The sums over the modes don't count as values, since they need every mode to be real. With every imaginary mode, which is 0.2% of all, taken as a real one of the same size, the sums over the zone give a mean frequency of 159 cm⁻¹, a zero-point energy of 29.7 meV per atom, and at 298 K an entropy of 39.6 and a heat capacity of 23.3 J/(K·mol of atoms). The lowest gap in the spectrum runs from 198 to 231 cm⁻¹."]}, "run_times": {"this_property": ["Our DFT code, r²SCAN+rVV10 single point (12 atoms, 64 k-points): 28 s on 4 vCPUs (Intel Xeon).", "Our DFT code, r²SCAN+rVV10 single point, 48 runs: from 7 s (12 atoms, 64 k-points) to 36 s (24 atoms, 32 k-points) on 16 vCPUs, summing to 18 min.", "Our DFT code, r²SCAN DFPT permittivity and Born charges with their ground state (12 atoms, 36 k-points, further k-points of its own for the field's response): 40 s on 16 vCPUs (Intel Xeon).", "phonopy, phonon spectrum and thermal properties from given force constants (12 atoms): 3 s on 4 vCPUs (AMD EPYC).", "phonopy, phonon density of states from given force constants (12 atoms): 2 s on 4 vCPUs (AMD EPYC).", "phonopy, phonon dispersion from given force constants (12 atoms): 1 s on 4 vCPUs (AMD EPYC).", "Together these used 5.0 vCPU-hours."]}}